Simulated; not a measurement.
{"fragment": "AlH(Me-amd)", "formula": "AlC4H10N2", "abbreviations": {"Me-amd": "N,N'-dimethylacetamidinate, C4H9N2"}, "face": "Ni₂Al₃(10-11)", "about": "Part of a network of reactions for the thermal atomic layer deposition of Ni2Al3 on itself. The slab was cut from the crystal at rev-vdW-DF2's lattice (a = 4.023, c = 4.895 Å), and is 8.5 Å thick, with its lowest 56% of atoms held and Al outermost. In rev-vdW-DF2 it had the lowest surface energy of 27 endings of 9 low-index faces that aren't polar, each in its smallest cell, at chemical potentials midway between those of the film's equilibria with its two neighbouring solids. In rev-vdW-DF2's tests of this slab with Cl, CO and an adatom, a finer k-mesh than the energies' moved an energy of adsorption by up to 0.01 eV (0.9%), a wider cell (where the site was the same) by 0.01 eV (0.9%), and more held layers by 0.04 eV (2.9%), where the percentages are of those energies' mean size.", "method": "Plane-wave PAW DFT. rev-vdW-DF2 made the structures and vibrations, from starts that learned potentials proposed, and r²SCAN+rVV10, optB88-vdW and RPBE are single points on those structures. optB88-vdW is close kin to rev-vdW-DF2, so their agreement shows little, and RPBE has no dispersion, so it binds large fragments too weakly. A star marks what is adsorbed. Each fragment is alone in its cell on a clean face, where a film that grows is crowded and rough. Energies are electronic, with no zero-point energy unless they say so. The slab is Al60Ni30, with its lowest 50 atoms held, in a cell of 1.21 nm² by 25 Å, with a dipole correction. Its k-mesh is 2×2 shifted for structures and 3×3 for energies, which are extrapolated from a Gaussian smearing of 0.2 eV. Each energy had a search for lower electronic states. rev-vdW-DF2's also tested for a magnet, and the other methods have spin only where it found one. Free molecules and solids were relaxed in rev-vdW-DF2 too, in cells and meshes of their own, and each method has one cutoff for them and the slab. Atoms count as bonded within 1.22 times the sum of their covalent radii plus 0.1 Å, and hollows of different stacking aren't told apart. Wavenumbers are with the slab held still, so by the reduced mass the stretch of a bond to one of its atoms is too low, by up to about half where that atom is much the lighter.", "search": "The learned potential PET-MAD relaxed 112 starts, which were made by docking it at random sites. It then tried 96 changes to the lowest. Another learned potential relaxed 144 more starts. DFT relaxed 5 of the proposed structures.", "known_errors": ["Against 9 binding energies of H, O and small molecules on Ru, Rh and Ir, derived from measurements, the mean absolute error was 0.33 eV (29% of the mean size) in rev-vdW-DF2, 0.49 (43%) in r²SCAN+rVV10, 0.33 (29%) in optB88-vdW and 0.29 (25%) in RPBE. In rev-vdW-DF2, all of them were too strong. RPBE's error is mostly that of NH₃ and two alkanes, which it binds too weakly or not at all. In rev-vdW-DF2, 7 differences between them of over 0.2 eV (0.61 on average) were 25% off, and 100% had the right sign. So rev-vdW-DF2 missed our pass mark (0.2 eV and 25%, with differences under 50% off and 85% right in sign). Trends between faces are barely tested. No measured case had a halogen, a precursor or a large ligand, or was on Mo or a compound.", "In all 26 whole reactions that were checked against tabulated enthalpies (of metal halides, carbonyls and RuO₄), all four methods put the way from the gaseous precursor to the film too far uphill, by a mean 1.6 to 1.9 eV a molecule (47% to 57% of the mean size). Their spread doesn't show this error, and how it's shared among the steps is unknown.", "A random 75 early fragments were searched again, about three times as hard and from another seed. In rev-vdW-DF2 that found a state over 0.1 eV lower (3% of a mean formation energy) in 6 of them, by at most 0.8 eV. The larger ones among them had had about 50 to 65 starts on PET-MAD, where later ones have 112."], "first_starts_that_became_something_else_on_PET-MAD": {"Al(Me-amd)* + H*": 8, "AlH* + Me-amd*": 1}, "formation_energy_eV": {"reaction": "Al(solid) + 4 CH4(g) + 2 NH3(g) → AlH(Me-amd)* + 6 H2(g)", "rev-vdW-DF2": 1.62, "r²SCAN+rVV10": 2.15, "optB88-vdW": 1.27, "RPBE": 3.86, "range": "2.59 eV, 116% of their mean size (0.88 eV without RPBE)", "signs": "agree"}, "in_rev-vdW-DF2": {"bonded": "Al to 3 Al; N to 1 Al (×2); C to 1 Al", "bonds_to_the_slab_Å": {"Al1–Al(s)": [2.56, 3.08, 3.08], "N6–Al(s)": [1.99], "C7–Al(s)": [2.06], "N12–Al(s)": [1.99]}, "own_bonds_Å": {"Al1–N6": 1.97, "C2–N6": 1.48, "Al1–C7": 2.52, "N6–C7": 1.55, "C7–C8": 1.52, "Al1–N12": 1.97, "C7–N12": 1.55, "N12–C13": 1.48, "Al1–H17": 1.6}, "bader_charge_e": "not given, as its basins were doubtful", "work_function_eV": {"clean": 3.87, "with_it": 3.68}, "largest_move_of_a_slab_atom_Å": 0.38, "poses_and_their_eV_above_it_on_the_structures_mesh": [["Al to 3 Al; N to 1 Al (×2); C to 1 Al", 0.0], ["Al to 3 Al; N to 1 Al (×2); C to 1 Al", 0.07], ["Al to 4 Al; N to 2 Al; C to 1 Al; N to 1 Al", 0.33], ["Al to 4 Al; N to 2 Al; C to 1 Al; N to 1 Al", 0.42], ["Al to 4 Al; N to 2 Al; C to 2 Al; N to 1 Al; H to 1 Al", 0.49]], "structure_Å": "Al1 0.00 0.00 2.31; C2 -1.02 2.69 3.05; H3 -0.97 3.78 2.87; H4 -0.68 2.49 4.08; H5 -2.08 2.40 2.98; N6 -0.26 1.93 2.04; C7 1.28 2.14 1.98; C8 1.79 2.99 3.13; H9 1.56 2.60 4.13; H10 2.88 3.10 3.05; H11 1.37 4.01 3.05; N12 1.82 0.68 2.04; C13 2.85 0.38 3.05; H14 3.79 0.94 2.87; H15 2.52 0.58 4.08; H16 3.09 -0.70 2.98; H17 -0.31 -0.52 3.79; Al(s) -0.44 -0.73 -0.10; Al(s) -1.01 2.00 0.20; Al(s) 2.24 0.05 0.20; Al(s) 1.72 2.88 0.11"}, "run_times": ["a search for a fragment's poses with the learned potential PET-MAD (107 atoms): 653 s on 16 vCPUs (AMD EPYC).", "relaxations with a learned potential, and not DFT (107 atoms): 24 s on one shared H100.", "rev-vdW-DF2 relaxation of a slab, 6 runs (90 to 107 atoms): 31 to 164 s each on 16 vCPUs (AMD EPYC, Intel Xeon).", "rev-vdW-DF2 single point on a slab, with a search for lower electronic states, 3 runs (90 to 107 atoms): 43 to 650 s each on 16 vCPUs (AMD EPYC, Intel Xeon).", "r²SCAN+rVV10 single point on a slab, with a search for lower electronic states, 2 runs (90 to 107 atoms): 134 to 135 s each on 16 vCPUs (AMD EPYC).", "optB88-vdW single point on a slab, with a search for lower electronic states, 2 runs (90 to 107 atoms): 32 to 54 s each on 16 vCPUs (AMD EPYC).", "RPBE single point on a slab, with a search for lower electronic states, 2 runs (90 to 107 atoms): 42 to 46 s each on 16 vCPUs (AMD EPYC).", "rev-vdW-DF2 force constants of an adsorbate by finite differences in the DFT code, 3 runs (107 atoms): 437 to 1,123 s each on 16 vCPUs (AMD EPYC, Intel Xeon)."]}